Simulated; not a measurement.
{"subject": "A step of wet etching: the Si–H bond of Si(SiH₃)₃–H, attacked in water by H₂O₂, as an oxidant, with 2 further water molecules", "context": "The cluster is a free molecule that stands for one site of silicon, with no lattice to hold it. The etchant is met in peroxide baths. Clusters and etchants are crossed systematically, so this needn't be a workable etch, and one step's rate isn't a film's etch rate.", "cluster_smiles": "[SiH3][Si:1]([SiH3])([SiH3])[H:2]", "etchant_smiles": "[OH:3][OH:4]", "numbered_atoms": "1 is the centre, 2 leaves it, and 3 or an atom like it attacks, and parts from 4. Protons on N, O, S and halogens are free to move, so the names are of the starting forms.", "total_charge": 0, "method": {"search": "A learned potential (OrbMol-v2), with a correction for the solvent that we fitted to DFT, searched at random for the complexes, intermediates and saddles, with protons passing directly or by way of the other molecules. It kept only paths on which the named etchant breaks the named bond, though a water may bind the centre too, and which leave the cluster's other bonds whole. So an attack by another of the molecules, on another bond or on a capping group may be faster. Most of that search ran on a quicker network that we taught to copy the potential, which then refined the lowest. All structures are closed shells, so no path by way of radicals, or of the solid's own electrons and holes, was searched.", "structures_and_vibrations": "B3LYP-D4 in PySCF, in a C-PCM continuum of water with SMD's radii (but at least 2 Å for metals), then converged the lowest candidates, followed each saddle downhill to both its ends by relaxations in short steps, and gave the vibrations, by differences of its forces. Its basis is def2-SVP on H to F, and def2-TZVP on heavier atoms without the main groups' f functions, with diffuse functions on N, chalcogens and halogens. Every structure, vibration and energy here is from DFT or beyond. ", "energies": "Final energies are single points by PySCF, in the def2-TZVPD basis with density fitting, in SMD's continuum of water at 25 °C, with SMD18's radii for Br and I and at least 2 Å for each metal. Elements past Kr have def2's scalar-relativistic core potentials, and there is no other relativity, no spin–orbit coupling and no counterpoise correction. The second continuum is C-PCM, with 1.2 times the van der Waals radii (1.32 Å for H, and at least 2.4 Å for metals) and no surface tensions. The values in a vacuum are on the same structures. There most ions with two or more negative charges don't bind their last electrons, which only the basis holds in. CCSD(T) is a composite estimate of its basis limit in a vacuum, with ωB97M-V's solvation energy added: Hartree–Fock in quadruple zeta, MP2's correlation extrapolated from triple and quadruple zeta (both by PySCF), and Psi4's DLPNO-CCSD(T) less its local MP2 in triple zeta, with its normal cut-offs, but for a tight one on pairs and looser ones on triples. The bases are jun-cc-pV(n+d)Z for H, B to F and Al to Cl, cc-pwCVnZ for the d block, and aug-cc-pwCVnZ less its highest diffuse shell for the heavier p block, with core potentials from Cu on. The d block's outer cores and the heavier p block's d shells are correlated, and other cores are frozen. On 14 small reactions of ours, the local approximation was 0.014 eV (0.6% of their mean size) from canonical CCSD(T) on average, and at most 0.04 eV (3%), and bound every complex a little too weakly.", "charges_and_bond_orders": "Charges, Wiberg's bond orders (both in intrinsic atomic orbitals) and frontier levels are ωB97M-V's in SMD. Atoms are numbered by their lines in that point's own structure, and angles are in degrees.", "free_energies": "A free energy adds to each method's energy the zero-point and thermal terms of a rigid rotor and harmonic oscillator, with Grimme's free-rotor entropy for soft modes, at 1 mol/L. Each state is the lowest arrangement that was found for it, with no symmetry number or entropy of conformers, so values are for one bond. Changes of conformer and of hydrogen bonds, the moves of protons away from an intermediate's centre or within the reactants' and products' complexes, and a metal's uptake of water are all taken to be fast.", "barriers_and_rates": "The barrier is the largest rise in free energy along the path, from the separate reactants, their complex, or any intermediate that is reached before that rise's top. B3LYP-D4, with estimated thermal terms, judges which minima off the path are so reached. But where such a minimum seemed deep enough to raise the barrier, and its way in lay within about 30 kJ/mol of that top, ωB97M-V at 25 °C settles it for all methods. Every method's barrier is along the path that is lowest by ωB97M-V, which needn't be its own lowest. Rates are Eyring's, with no tunnelling or recrossing. The continuum is that of pure water at 25 °C at every temperature, which is a rough stand-in for a hot or concentrated bath, and its own entropy is counted in the energy. Bringing molecules together costs a gas's entropy here, so a barrier from the separate reactants probably grows too fast with temperature, by roughly 15 kJ/mol in 100 K, and these rates give no reliable activation energy."}, "known_errors": "These calculations missed their check against measurements, in every method. On 31 measured rates of molecules in water, ωB97M-V's barriers are 13 kJ/mol (17%) off on average, which is over a hundredfold in rate. It orders 49 of 53 clearly different pairs of molecules' rates rightly, but its differences are about as far off as the measured ones are large. Against 19 etch rates of Si, Ge and their compounds, each taken as one site's barrier, it's 27 kJ/mol (30%) off, and orders only 16 of 21 clear pairs rightly, so it doesn't predict selectivities. Its 22 activation energies are 30 kJ/mol (51%) too low on average. No molecule tested an oxidation, fluoride's attack on Si, or any bond of Si or Ge but Si–O, and nothing tested HfO₂, ZrO₂, a low-k film or any III–V compound but AlN. For Si–Si and Si–H bonds, ωB97M-V's barriers are 4 kJ/mol (5%) off on average against five etch rates of silicon, in baths with no oxidant. In our oxidations by peroxides, ωB97M-V is on average 14 kJ/mol (about 12% of the barrier) above CCSD(T) at 100 highest saddles whose O–O is over 1.7 Å, by up to 49, but on average level with it at 292 shorter ones. So a barrier with a long O–O is probably too high, and its choice between two mechanisms with unlike O–O lengths is unreliable. The products' complex is the lowest oxidised form that was found, which may lie further steps beyond the last saddle. In our own tests, three new searches in place of the one, with an earlier and less thorough way of following them up, moved 102 barriers by 4 kJ/mol (6%) on average, 13 of them by over 10, and by at most 26. Converging and vibrating the structures again in a triple-zeta basis on every atom moved 21 smaller cases' barriers by 1.2 kJ/mol (1.4%) on average, and by at most 4. The forces leave out the grid's response. Adding it, on a finer grid, moved 34 structures' free energies by 0.3 kJ/mol on average (0.4% of a typical barrier), and by at most 3.", "separate_reactants": {"about": "The zero of every level is the cluster alone at 1 mol/L, and the etchant together with its waters at 1 mol/L, each in the continuum. The etchant's waters are arranged as in a further search, for forms with fewer hydrogen bonds, whose softer vibrations lower the free energy. ", "cluster": {"centre": "Si2", "centre's_charge": -0.0, "centre's_neighbours": [{"atoms": "Si2–H8", "group": "H, which leaves", "length_ang": 1.491, "bond_order": 0.96, "charge": -0.09}, {"atoms": "Si2–Si1", "group": "SiH₃", "length_ang": 2.346, "bond_order": 1.0, "charge": 0.41, "angle_from_the_leaving_atom": 109}, {"atoms": "Si2–Si3", "group": "SiH₃", "length_ang": 2.346, "bond_order": 1.0, "charge": 0.41, "angle_from_the_leaving_atom": 109}, {"atoms": "Si2–Si4", "group": "SiH₃", "length_ang": 2.346, "bond_order": 1.0, "charge": 0.41, "angle_from_the_leaving_atom": 109}], "highest_filled_eV": -9.767, "lowest_empty_eV": 1.078}, "etchant_with_its_waters": {"molecules": "H₂O₂ + 2 H₂O", "highest_filled_eV": -10.592, "imaginary_modes_counted_as_real_per_cm": ["34i"]}}, "mechanism": "oxidation in several steps", "lowest_path_found": [{"point": "the reactants' complex", "molecules": "Si₄H₁₀ + H₂O₂ + 2 H₂O", "free_energy_at_25_C_kJ_per_mol": {"ωB97M-V": 34.1, "PBE0-D3(BJ)": 32.4, "r²SCAN-D4": 32.2, "LC-ωPBE-D3(BJ)": 35.4, "CCSD(T)": 37.6, "ωB97M-V in C-PCM": 40.9}, "energy_without_thermal_terms_by_ωB97M-V_kJ_per_mol": -22.0, "centre": "Si2", "centre's_charge": -0.0, "centre's_neighbours": [{"atoms": "Si2–H5", "group": "H, which leaves", "length_ang": 1.489, "bond_order": 0.95, "charge": -0.1}, {"atoms": "Si2–Si1", "group": "SiH₃", "length_ang": 2.347, "bond_order": 1.0, "charge": 0.41, "angle_from_the_leaving_atom": 110}, {"atoms": "Si2–Si3", "group": "SiH₃", "length_ang": 2.347, "bond_order": 1.0, "charge": 0.42, "angle_from_the_leaving_atom": 109}, {"atoms": "Si2–Si4", "group": "SiH₃", "length_ang": 2.346, "bond_order": 1.0, "charge": 0.41, "angle_from_the_leaving_atom": 109}], "imaginary_modes_counted_as_real_per_cm": ["28i"]}, {"point": "saddle 1", "what": "Between the two ends of its descents, Si2–O6 forms.", "unstable_mode_per_cm": "71i", "that_mode_mostly_changes": ["Si2–O6"], "free_energy_at_25_C_kJ_per_mol": {"ωB97M-V": 130.7, "PBE0-D3(BJ)": 133.4, "r²SCAN-D4": 124.1, "LC-ωPBE-D3(BJ)": 141.0, "CCSD(T)": 144.7, "ωB97M-V in C-PCM": 140.2}, "energy_without_thermal_terms_by_ωB97M-V_kJ_per_mol": 73.9, "centre": "Si2", "centre's_charge": 0.14, "centre's_neighbours": [{"atoms": "Si2–H5", "group": "H, which leaves", "length_ang": 1.546, "bond_order": 0.81, "charge": -0.23}, {"atoms": "Si2–Si1", "group": "SiH₃", "length_ang": 2.349, "bond_order": 0.97, "charge": 0.4, "angle_from_the_leaving_atom": 93}, {"atoms": "Si2–Si3", "group": "SiH₃", "length_ang": 2.343, "bond_order": 0.98, "charge": 0.4, "angle_from_the_leaving_atom": 93}, {"atoms": "Si2–Si4", "group": "SiH₃", "length_ang": 2.342, "bond_order": 0.98, "charge": 0.39, "angle_from_the_leaving_atom": 97}, {"atoms": "Si2–O6", "group": "O(O)", "length_ang": 2.191, "bond_order": 0.2, "charge": -0.61, "hydrogen_bonds_accepted": 0, "angle_from_the_leaving_atom": 174}]}, {"point": "intermediate 1", "what": "an adduct", "molecules": "Si₄H₁₂O₂ + 2 H₂O", "free_energy_at_25_C_kJ_per_mol": {"ωB97M-V": 123.9, "PBE0-D3(BJ)": 123.6, "r²SCAN-D4": 112.8, "LC-ωPBE-D3(BJ)": 134.7, "CCSD(T)": 137.6, "ωB97M-V in C-PCM": 133.8}, "energy_without_thermal_terms_by_ωB97M-V_kJ_per_mol": 67.7, "centre": "Si2", "centre's_charge": 0.22, "centre's_neighbours": [{"atoms": "Si2–H5", "group": "H, which leaves", "length_ang": 1.576, "bond_order": 0.73, "charge": -0.27}, {"atoms": "Si2–Si1", "group": "SiH₃", "length_ang": 2.343, "bond_order": 0.97, "charge": 0.37, "angle_from_the_leaving_atom": 89}, {"atoms": "Si2–Si3", "group": "SiH₃", "length_ang": 2.358, "bond_order": 0.93, "charge": 0.38, "angle_from_the_leaving_atom": 88}, {"atoms": "Si2–Si4", "group": "SiH₃", "length_ang": 2.344, "bond_order": 0.97, "charge": 0.38, "angle_from_the_leaving_atom": 89}, {"atoms": "Si2–O7", "group": "O(O)", "length_ang": 1.972, "bond_order": 0.3, "charge": -0.58, "hydrogen_bonds_accepted": 0, "angle_from_the_leaving_atom": 172}]}, {"point": "saddle 2", "what": "Between the two ends of its descents, H5–O6 forms, Si2–H5 breaks and O6–O7 breaks.", "unstable_mode_per_cm": "547i", "that_mode_mostly_changes": ["H5–O6", "O6–O7"], "free_energy_at_25_C_kJ_per_mol": {"ωB97M-V": 149.4, "PBE0-D3(BJ)": 137.0, "r²SCAN-D4": 109.8, "LC-ωPBE-D3(BJ)": 170.8, "CCSD(T)": 153.5, "ωB97M-V in C-PCM": 152.3}, "energy_without_thermal_terms_by_ωB97M-V_kJ_per_mol": 102.1, "centre": "Si2", "centre's_charge": 0.35, "centre's_neighbours": [{"atoms": "Si2–H5", "group": "H, which leaves", "length_ang": 1.55, "bond_order": 0.7, "charge": -0.11}, {"atoms": "Si2–Si1", "group": "SiH₃", "length_ang": 2.349, "bond_order": 0.95, "charge": 0.34, "angle_from_the_leaving_atom": 123}, {"atoms": "Si2–Si3", "group": "SiH₃", "length_ang": 2.349, "bond_order": 0.95, "charge": 0.34, "angle_from_the_leaving_atom": 123}, {"atoms": "Si2–Si4", "group": "SiH₃", "length_ang": 2.428, "bond_order": 0.84, "charge": 0.25, "angle_from_the_leaving_atom": 90}, {"atoms": "Si2–O6", "group": "O(O)", "length_ang": 1.849, "bond_order": 0.4, "charge": -0.56, "hydrogen_bonds_accepted": 0, "angle_from_the_leaving_atom": 64}], "other_changing_bonds": [{"atoms": "H5–O6", "length_ang": 1.816, "bond_order": 0.16}, {"atoms": "O6–O7", "length_ang": 1.641, "bond_order": 0.75}], "other_imaginary_modes_counted_as_real_per_cm": ["26i"]}, {"point": "the products' complex", "molecules": "Si₄H₁₀O + 3 H₂O", "free_energy_at_25_C_kJ_per_mol": {"ωB97M-V": -373.7, "PBE0-D3(BJ)": -373.7, "r²SCAN-D4": -376.0, "LC-ωPBE-D3(BJ)": -374.6, "CCSD(T)": -379.7, "ωB97M-V in C-PCM": -373.1}, "energy_without_thermal_terms_by_ωB97M-V_kJ_per_mol": -439.0, "centre": "Si2", "centre's_charge": 0.5, "centre's_neighbours": [{"atoms": "Si2–H5", "group": "H(O), which leaves", "length_ang": 2.923, "bond_order": 0, "charge": 0.38}, {"atoms": "Si2–Si1", "group": "SiH₃", "length_ang": 2.354, "bond_order": 0.95, "charge": 0.37}, {"atoms": "Si2–Si3", "group": "SiH₃", "length_ang": 2.348, "bond_order": 0.97, "charge": 0.39}, {"atoms": "Si2–Si4", "group": "SiH₃", "length_ang": 2.356, "bond_order": 0.95, "charge": 0.34}, {"atoms": "Si2–O6", "group": "OH", "length_ang": 1.678, "bond_order": 0.74, "charge": -0.89, "hydrogen_bonds_accepted": 0}]}], "barrier": {"at_25_C_kJ_per_mol": {"ωB97M-V": 149.4, "PBE0-D3(BJ)": 137.0, "r²SCAN-D4": 124.1, "LC-ωPBE-D3(BJ)": 170.8, "CCSD(T)": 153.5, "ωB97M-V in C-PCM": 152.3}, "range_over_the_methods_kJ_per_mol": 46.7, "that_range_as_percent_of_ωB97M-V's_barrier": 31, "by_ωB97M-V_it_runs": "from the separate reactants to saddle 2", "its_parts_by_ωB97M-V_kJ_per_mol": {"energy_in_a_vacuum": 100.0, "the_continuum": 2.1, "zero_point_energy": -3.0, "thermal_enthalpy": 0.4, "minus_T_times_entropy": 49.9}, "the_same_rise_by_the_structures'_B3LYP-D4_kJ_per_mol": 144.0}, "rates": [{"celsius": 25, "barrier_by_ωB97M-V_kJ_per_mol": 149.4, "log10_of_the_rate_per_second_with_1_mol_per_L_of_etchant": {"ωB97M-V": -13.4, "PBE0-D3(BJ)": -11.2, "r²SCAN-D4": -8.9, "LC-ωPBE-D3(BJ)": -17.1, "CCSD(T)": -14.1, "ωB97M-V in C-PCM": -13.9}, "log10_of_the_dilute_rate_constant_from_the_separate_reactants_by_ωB97M-V_L_per_mol_s": -13.4}, {"celsius": 80, "barrier_by_ωB97M-V_kJ_per_mol": 159.0, "log10_of_the_rate_per_second_with_1_mol_per_L_of_etchant": {"ωB97M-V": -10.7, "PBE0-D3(BJ)": -8.8, "r²SCAN-D4": -7.1, "LC-ωPBE-D3(BJ)": -13.8, "CCSD(T)": -11.3, "ωB97M-V in C-PCM": -11.1}}], "another_path": {"mechanism": "oxidation in one step", "points": ["the reactants' complex", {"point": "saddle 3", "what": "Between the two ends of its descents, Si2–O7 forms, H5–O7 forms, Si2–H5 breaks, O6–O7 breaks, H20 moves from O7 to O8, H22 moves from O8 to O9 and H24 moves from O9 to O6.", "unstable_mode_per_cm": "821i", "that_mode_mostly_changes": ["H5–O7", "Si2–H5"], "free_energy_at_25_C_kJ_per_mol": {"ωB97M-V": 184.4, "PBE0-D3(BJ)": 143.6, "r²SCAN-D4": 101.5, "LC-ωPBE-D3(BJ)": 209.8, "CCSD(T)": 151.0, "ωB97M-V in C-PCM": 187.1}, "energy_without_thermal_terms_by_ωB97M-V_kJ_per_mol": 138.6, "centre": "Si2", "centre's_charge": 0.04, "centre's_neighbours": [{"atoms": "Si2–H5", "group": "H, which leaves", "length_ang": 1.646, "bond_order": 0.54, "charge": 0.06}, {"atoms": "Si2–Si1", "group": "SiH₃", "length_ang": 2.349, "bond_order": 0.98, "charge": 0.45, "angle_from_the_leaving_atom": 101}, {"atoms": "Si2–Si3", "group": "SiH₃", "length_ang": 2.346, "bond_order": 0.99, "charge": 0.44, "angle_from_the_leaving_atom": 104}, {"atoms": "Si2–Si4", "group": "SiH₃", "length_ang": 2.347, "bond_order": 0.99, "charge": 0.44, "angle_from_the_leaving_atom": 106}, {"atoms": "Si2–O7", "group": "OH(O)", "length_ang": 2.874, "bond_order": 0.14, "charge": -0.48, "hydrogen_bonds_accepted": 0, "angle_from_the_leaving_atom": 8}], "other_changing_bonds": [{"atoms": "H5–O7", "length_ang": 1.266, "bond_order": 0.38}, {"atoms": "O6–O7", "length_ang": 1.833, "bond_order": 0.56}]}, "the products' complex"], "barrier_at_25_C_kJ_per_mol": {"ωB97M-V": 184.4, "PBE0-D3(BJ)": 143.6, "r²SCAN-D4": 101.5, "LC-ωPBE-D3(BJ)": 209.8, "CCSD(T)": 151.0, "ωB97M-V in C-PCM": 187.1}}, "net_reaction": {"about": "That bond's reaction with the neutral reagent, between separate molecules in the continuum with no explicit water, each at 1 mol/L but for water, which is pure. The path's own products may differ from these, as by taking up water. Against eight measured equilibria, ωB97M-V's net reactions are 28 kJ/mol (109%) too favourable for the four in which HF replaces a borate's OH, and 6 (47%) off on average for the rest.", "smiles": "OO + [SiH3][SiH]([SiH3])[SiH3] >> O + O[Si]([SiH3])([SiH3])[SiH3]", "free_energy_at_25_C_kJ_per_mol": {"ωB97M-V": -391.8, "PBE0-D3(BJ)": -385.7, "r²SCAN-D4": -387.7, "LC-ωPBE-D3(BJ)": -392.3, "CCSD(T)": -401.8, "ωB97M-V in C-PCM": -389.2}, "energy_without_thermal_terms_by_ωB97M-V_kJ_per_mol": -408.0}, "starts_in_the_search": 8912, "doubts": ["Some of these results are doubtful; see the notes after them."], "series": ["Si–H, with H or SiH₃ on the centre, in which what changes is the number of SiH₃ groups on the centre", "Si–H, with OH or SiH₃ on the centre, in which what changes is the number of SiH₃ groups on the centre", "Si–H, with F or SiH₃ on the centre, in which what changes is the number of SiH₃ groups on the centre", "Si–H, with SiH₃ or GeH₃ on the centre, in which what changes is the number of GeH₃ groups on the centre", "M–H with three M′H₃ groups, in which what changes is the elements M and M′", "Si–H, with SiH₃ or OSiH₃ on the centre, in which what changes is the number of OSiH₃ groups on the centre", "Si(SiH₃)₃–H with each etchant"], "structures_ang": {"the separate cluster": ["Si -0.854 -2.035 -0.219", "Si -0.554 0.232 0.304", "Si -0.176 1.452 -1.663", "Si 1.281 0.477 1.745", "H 0.366 -2.557 -0.890", "H -1.093 -2.835 1.012", "H -2.010 -2.222 -1.136", "H -1.780 0.748 0.977", "H 1.048 0.942 -2.337", "H 0.017 2.896 -1.365", "H -1.322 1.314 -2.602", "H 1.491 1.907 2.096", "H 1.077 -0.292 3.001", "H 2.510 -0.028 1.078"], "the reactants' complex": ["Si 1.990 -1.340 0.488", "Si 0.302 -0.710 -1.015", "Si 0.837 -1.486 -3.164", "Si -1.763 -1.601 -0.346", "H 0.200 0.775 -1.058", "O 0.662 3.008 0.620", "O 1.385 2.257 1.615", "O -0.631 0.882 2.755", "O -2.079 2.192 0.817", "H 3.245 -0.592 0.216", "H 1.581 -1.093 1.895", "H 2.267 -2.793 0.332", "H 2.143 -0.936 -3.617", "H -0.206 -1.090 -4.148", "H 0.931 -2.970 -3.151", "H -1.737 -3.080 -0.498", "H -2.868 -1.061 -1.183", "H -2.046 -1.283 1.078", "H 0.910 2.557 -0.209", "H 0.669 1.700 2.036", "H -0.596 -0.075 2.600", "H -1.326 1.218 2.141", "H -2.661 2.903 1.127", "H -1.210 2.621 0.668"], "saddle 1": ["Si 0.303 -1.322 -2.702", "Si -0.948 0.110 -1.323", "Si -2.474 -0.819 0.193", "Si -0.260 2.338 -1.109", "H -2.028 0.343 -2.405", "O 0.701 -0.330 0.051", "O 0.475 0.158 1.420", "O 0.610 -1.913 2.884", "O 2.420 1.723 1.892", "H 1.636 -1.762 -2.209", "H -0.491 -2.557 -2.973", "H 0.523 -0.660 -4.020", "H -3.381 0.232 0.741", "H -1.891 -1.541 1.355", "H -3.348 -1.790 -0.527", "H -1.215 3.298 -1.737", "H 1.056 2.541 -1.782", "H -0.085 2.771 0.304", "H 0.548 -0.681 2.022", "H 1.274 0.784 1.624", "H -0.214 -2.414 2.756", "H 1.316 -2.514 2.593", "H 3.238 1.417 1.466", "H 2.234 2.587 1.486"], "intermediate 1": ["Si 2.492 -0.805 0.187", "Si 0.446 -0.923 -0.949", "Si -1.002 -2.755 -0.628", "Si -0.061 0.738 -2.522", "H 1.158 -1.747 -2.089", "O -0.160 1.240 0.866", "O -0.610 -0.117 0.507", "O -2.169 2.720 0.491", "O 0.450 1.097 3.309", "H 3.529 -0.164 -0.675", "H 2.984 -2.185 0.472", "H 2.506 -0.076 1.489", "H -0.177 -3.958 -0.312", "H -2.064 -2.680 0.415", "H -1.691 -3.044 -1.919", "H 1.189 1.250 -3.158", "H -0.876 0.147 -3.625", "H -0.814 1.930 -2.036", "H -0.999 1.847 0.735", "H 0.072 1.188 1.882", "H -2.988 2.334 0.842", "H -2.309 2.784 -0.469", "H 1.287 0.606 3.373", "H -0.192 0.572 3.815"], "saddle 2": ["Si 0.886 1.002 -2.045", "Si 0.469 0.970 0.267", "Si -1.789 1.343 0.798", "Si 1.209 3.243 0.691", "H 1.500 0.453 1.302", "O 0.514 -0.860 0.528", "O -0.511 -1.819 -0.323", "O 1.123 -3.582 -1.277", "O -1.978 -2.792 1.570", "H 2.352 1.059 -2.311", "H 0.286 2.218 -2.664", "H 0.360 -0.183 -2.780", "H -1.950 1.574 2.263", "H -2.292 2.564 0.107", "H -2.698 0.217 0.438", "H 0.509 4.299 -0.107", "H 2.668 3.429 0.410", "H 1.036 3.643 2.124", "H -1.066 -2.233 0.425", "H 0.130 -2.526 -0.682", "H 1.945 -3.626 -0.762", "H 1.404 -3.326 -2.171", "H -1.474 -2.950 2.385", "H -2.635 -2.119 1.812"], "the products' complex": ["Si 0.645 1.570 -2.714", "Si -0.418 0.466 -0.927", "Si -2.727 0.301 -1.318", "Si -0.045 1.673 1.062", "H -0.592 -2.002 0.630", "O 0.154 -1.103 -0.764", "O -0.842 -2.421 1.486", "O 2.593 -1.269 0.302", "O 1.477 -1.661 2.768", "H 0.413 0.856 -3.999", "H 0.113 2.954 -2.838", "H 2.113 1.648 -2.483", "H -3.299 1.666 -1.467", "H -3.403 -0.377 -0.179", "H -3.007 -0.471 -2.559", "H -0.587 3.052 0.925", "H 1.409 1.769 1.363", "H -0.716 1.016 2.216", "H 1.101 -1.182 -0.449", "H 1.330 -0.843 3.267", "H 3.055 -0.418 0.257", "H 2.292 -1.354 1.243", "H 0.587 -1.912 2.416", "H -1.647 -1.958 1.763"], "saddle 3": ["Si 1.357 -1.245 -3.157", "Si 0.424 -1.144 -1.003", "Si 1.913 -1.680 0.729", "Si -1.690 -2.146 -0.819", "H 0.167 0.473 -0.840", "O -0.440 3.314 0.225", "O -0.103 1.600 -0.331", "O -1.219 0.634 1.914", "O -0.948 3.179 2.868", "H 0.377 -0.746 -4.154", "H 2.587 -0.416 -3.209", "H 1.700 -2.657 -3.467", "H 1.264 -1.409 2.038", "H 3.145 -0.860 0.606", "H 2.268 -3.120 0.646", "H -1.576 -3.574 -1.217", "H -2.647 -1.461 -1.724", "H -2.179 -2.065 0.580", "H 0.460 3.630 0.036", "H -0.511 1.233 0.515", "H -0.645 0.004 2.377", "H -1.186 1.464 2.449", "H -1.768 3.666 3.038", "H -0.749 3.327 1.902"]}, "notes_on_the_results": {"doubts": ["For saddle 3: Its closed shell is unstable: letting the spins polarise lowers PBE0's energy by 0.01 eV in a small basis, but the energies are the closed shell's."]}, "run_times": ["search by a learned potential (OrbMol-v2) plus a model of solvation (24 atoms): 747 s on 32 vCPUs (AMD EPYC).", "convergence of saddles, with the descents to their ends, by B3LYP-D4 in C-PCM water, in PySCF, 3 runs (24 atoms): 426 to 720 s each on 8 vCPUs (AMD EPYC).", "relaxation of the lowest candidates by B3LYP-D4 in C-PCM water, in PySCF, 3 runs (24 atoms): 313 to 537 s each on 8 vCPUs (AMD EPYC, Intel Xeon).", "vibrations by B3LYP-D4 in C-PCM water, in PySCF, 8 runs (14 to 24 atoms): 98 to 605 s each on 16 vCPUs (AMD EPYC, Intel Xeon).", "def2-TZVPD single points in PySCF, in four functionals in SMD water, and in ωB97M-V also in C-PCM and a vacuum, 11 runs (3 to 24 atoms): 18 to 1,054 s each on 4 vCPUs (AMD EPYC, Intel Xeon).", "search by a learned potential (OrbMol-v2) plus a model of solvation, 3 runs (10 to 15 atoms): 21 to 209 s each on 16 vCPUs (AMD EPYC).", "relaxation of the lowest candidates by B3LYP-D4 in C-PCM water, in PySCF, 5 runs (3 to 15 atoms): 17 to 74 s each on 4 vCPUs (AMD EPYC).", "vibrations by B3LYP-D4 in C-PCM water, in PySCF, 3 runs (3 to 10 atoms): 7 to 85 s each on 4 vCPUs (AMD EPYC).", "search by a learned potential (OrbMol-v2) plus a model of solvation, 2 runs (3 to 4 atoms): 10 to 60 s each on 4 vCPUs (AMD EPYC)."]}